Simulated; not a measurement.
{"formula": "KVSbI6", "space_group": "P312", "property": "magnetic ground state among collinear orders", "method": {"name": "r²SCAN+U+rVV10 (U = 1 eV on V)", "program": "dft", "known_error": "On oxides and halides with a U in our tests, it told rightly whether a magnet has a net moment or is an antiferromagnet in 158 of 184, missed measured ordered moments by 0.3 μB on average, and gave an order to 10 of 11 that really have none. Its competing phases and elements may have used any of our builds. Put on one zero, their energies agreed within 0.13 meV per atom in nine of ten, but about one magnetic run in fifty ended in another state."}, "notes": ["The moments are spins alone, and a site's is that within a sphere whose radius is about 0.4 of its atom's shortest bond.", "The values with spin–orbit coupling rest on a further run, with no atom moved and the spins started along c. All the others leave it out.", "In our tests on five chlorides and bromides, the gap in r²SCAN with a U was up to 1.5 eV too narrow.", "With spin–orbit coupling a gap in r²SCAN+U+rVV10 is usually too narrow, so it needn't be nearer the real one than the gap without."], "caution": "Some of these results are doubtful; see the notes after them.", "values": {"magnetic_order": "antiferromagnetic", "kind_of_order_is_decided_in_this_method": true, "net_moment_μB_per_formula_unit": 0.0, "site_moments_μB": {"V": [2.68, -2.68]}, "with_spin_orbit": {"sizes_of_spin_moments_μB": {"V": 2.68}}, "without_it_on_the_same_k_points": {"sizes_of_spin_moments_μB": {"V": 2.68}}, "list_of_orders": [{"order": "the ground state's order (spins opposed in none of the V–V pairs at 7.41 Å and 2/3 at 7.58 Å)", "energy_meV_per_magnetic_atom": -0.9}, {"order": "spins opposed in all of the V–V pairs at 7.41 Å and 2/3 at 7.58 Å", "energy_meV_per_magnetic_atom": -0.8}, {"order": "spins opposed in all of the V–V pairs at 7.41 Å and none at 7.58 Å", "energy_meV_per_magnetic_atom": -0.1}, {"order": "parallel spins", "energy_meV_per_magnetic_atom": 0}]}, "structure": {"cell": {"a": 7.578, "c": 7.412}, "sites": [["K", "1a", 0, 0, 0], ["V", "1d", "1/3", "2/3", 0.5], ["Sb", "1f", "2/3", "1/3", 0.5], ["I", "6l", 0.0162, 0.3747, 0.7288]], "relaxed_in": "r²SCAN+U+rVV10 (U = 1 eV on V)", "starting_structure": "a calculated one from the Alexandria database"}, "ground_state": {"method": "r²SCAN+U+rVV10", "program": "dft", "energy_above_hull_meV_per_atom": 43}, "notes_on_the_results": {"notes": ["By their coarse meshes of k-points, the list's energies can be several meV off.", "Spins are parallel out to 7.41 Å, and opposed in 2/3 of the V–V pairs at 7.58 Å and in 2/3 at 10.60 Å. The spins form alternating (100) layers, 6.6 Å apart. With its spins parallel, the net moment is 3.00 μB per formula unit, which counts the spin outside the spheres too. The spins lie 7.4 Å or more apart and hardly couple, so they would be paramagnetic at all but the lowest temperatures.", "This is the lowest state found from five collinear starts. The list's distances and energies, per V, are from rougher runs with fewer k-points, on the structure relaxed from parallel spins. With the full k-points, and relaxed only where that promised a gain, this state lies 0.9 meV per V below parallel spins. Relaxing this order promised next to no gain, so its structure is the one to which the parallel start relaxed. The list leaves out the state without moments, which lies at +3050.", "The ground state's band edges weren't searched for again with spin–orbit coupling, so its gap with that may be too wide."]}}